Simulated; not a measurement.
{"film": "amorphous Sn–Zn oxide (Sn:Zn = 2:1)", "defect": "an oxygen vacancy", "series": "Oxygen vacancies in amorphous Sn–Zn oxide (Sn:Zn = 2:1), from site to site", "method": "Plane-wave PAW DFT in our DFT code, at the one k-point (¼, ¼, ¼) and at the film's own fixed lattice. r²SCAN found the structures, with the middle of a smooth cutoff at 330 eV in the searches and then at 540 eV. HSE06, DD-PBE0 and HISS are single points at those structures, at 510 eV. DD-PBE0 has 1/ε∞ = 0.261 of exact exchange, by the film's calculated ε∞, and HISS is a double range-separated hybrid. An even number of electrons was relaxed without spin, and then tested for a lower magnetic state in r²SCAN, but in the hybrids only at saddles with a narrow gap. \"HSE06, relaxed\" is no single point, but has each structure converged again in HSE06. At each charge DFT relaxed starting structures about the site, and for a full shell that stayed there a learned potential proposed more. The lowest form at the site was taken, which needn't be the lowest in the cell. Where hops were searched, it then settled, step by step, into any lower minimum that it reaches with its electrons kept, either over less than 0.2 eV or, if that minimum is no hop away, by a way no higher than its lowest hop. Values are for the settled form unless they say otherwise. A vacancy lies at that O site of the perfect film which is left over when all O are matched to those by the least movement, so it can move while trapped electrons stay on some of the same metals. An ionised one often settles at another site, and its main level then includes that move. Annealing, which wasn't done, would let an ionised one find lower sites and the glass close up further about it, and so raise its levels. Where no other start held two electrons, some moved metals or an O by 1 to 3 Å to make room for them, and how fast such a form arises is unknown. A formation energy has the Fermi level at the conduction edge, counts O from ½O₂ and H from ½H₂ at rest, and has Kumagai and Oba's correction for a charge's images. A level (q/q′) is the Fermi level at which those charges tie. Levels are counted from the same method's conduction edge in the perfect cell, with its atoms at rest, so a negative one is in the gap and a positive one in the band. That edge is at Γ, from a 2×2×2 mesh. Electrons that spread over more than a quarter of the atoms are the band's, and give no value. Atoms' shares and charges, lengths and harmonic wavenumbers are r²SCAN's. A free energy adds the ideal gas and three modes for each atom that comes or goes, and no other change in the film's vibrations or edges. To see whether the glass itself had relaxed, each full shell's form was undone, with any missing O put back in the best of up to 25 holes. A form one hop away wasn't, and may include such a gain. It's the end of one of the lowest few hops, and others may end lower. A metal counts as bonded to O and to H within 2.6 and 2.35 Å for Sn and 2.5 and 2.25 Å for Zn. A bond to O is broken or made if it passes that by 0.15 Å on both sides. Coordinates are in Å from the O, the vacant site, the H or the middle of two H.", "film's_making": "The film is modelled by 6 cubic and periodic cells of 152 atoms, with no surface and no hydrogen of their own. They're fully oxidised (Sn at +4, Zn at +2), so no cation dopes them, and they have no carriers. A learned potential cooled each from a melt, at 30 K/ps from 1,900 to 700 K, at no pressure. Its cations began mixed at random, and cells so small can't show whether they would separate. r²SCAN relaxed the cells to zero pressure, though a cube keeps a shear stress, mostly of 1 to 2 GPa, and aged them: it put a vacancy (neutral, and +2) or a proton at each O, or a hydride beside each metal atom, relaxed, undid that and relaxed again, and kept forms that were over 0.04 eV lower with no O–O or metal–metal bond. A wider search can still find lower ones. A sputtered or ALD film isn't made so, and its structure may differ.", "known_errors": "A random sample of defects was repeated, across some tens of amorphous oxides of In or Sn with various other cations. At the same structures, 34 r²SCAN levels differed in VASP by 0.03 eV, and 70 formation energies by 0.05 (root mean squares; 2 and 4% of the gap). From each method's conduction edge, 136 levels lay on average 0.53 eV higher in r²SCAN than in the RPA with G₀W₀'s edge, and 0.38 higher in HSE06 (20 and 14% of G₀W₀'s gap). DD-PBE0's and HISS's differed from the RPA's by 2 and 4% of it (root mean squares), though their gaps are 19 and 23% wider. None of those was a one-electron level, or that of a hydroxyl's own search. The following tests are of the same methods in amorphous In–Ga–Zn oxides, and not in this film. At 34 sites r²SCAN's search was repeated with twice the effort and another seed. Of their 60 forms, 49 kept their energy within 0.05 eV. Seven came out lower, by up to 0.4 eV (about 30% of r²SCAN's gap), and four higher, by up to 0.75. Forms in five compositions were relaxed again in cells eight times as large, in r²SCAN at the lower cutoff and with no new search. Some bare vacancies then gave their electrons to the band, and fell by 0.4 to 1.5 eV (30% of r²SCAN's gap or more), so the small cell can hold forms that a film wouldn't. They were all three neutral ones whose filled level lay within 0.3 eV of the conduction edge, three of 13 from there to 0.7, and seven of nine at +1 within 0.6, but none of 13 deeper forms. With electrons kept at the defect, 39 levels moved by 0.05 eV (root mean square; 4% of that gap), and 81 formation energies by 0.06, but 20 others, in which more than five atoms move over 0.5 Å, by 0.18 (15%). Where the ionised vacancy barely stays at its site, how far it settles depends on the search. ", "lab_check": "Nothing that this method gives for defects in this film has been checked against measurements. Against six measured amorphous oxides with Sn or Mg, HSE06's gaps were on average 31% too narrow, and HISS's and DD-PBE0's 12 and 15% off (root mean squares). What follows is of the same method in oxides of In, Ga and Zn alone. We found no measured thermodynamic level or formation energy of this defect in an amorphous film, so those and their trends with composition are unchecked. In crystalline ZnO, each method makes the vacancy deep, with no stable +1 charge, as is observed. Its filled level's depth there was 32% (1.0 eV) less than its absorption peak's energy in HSE06, which misses our bar of 0.8 eV, and 9 to 11% less in DD-PBE0 and HISS. With no bar set, 53 neutral vacancies' filled levels in amorphous InGaZnO₄ were compared with the mean optical depths of states in two sorts of transistor, which were put down to vacancies only by comparison with DFT. On average HSE06's were 17 and 31% too shallow, DD-PBE0's 36 and 13% too deep, and HISS's within 15%. HSE06's gap of amorphous InGaZnO₄ is 21% under measured ones, and DD-PBE0's and HISS's are 8 to 9% over.", "cell": {"atoms": "Sn38 Zn19 O95", "side_Å": 12.52, "film's_density_g/cm³": 6.33}, "site": "cell 2, site 127 (Sn2Zn), an O that was chosen at random, apart from its cell's others", "that_O_in_the_perfect_film": {"its_metals_(and_how_many_O_each_has)": "Zn at 1.96 Å (4 O), Sn at 1.97 Å (6 O), Sn at 2.06 Å (6 O)", "Bader_charge_e": -1.3, "electron's_potential_energy_over_the_mean_at_O_eV": 0.26, "atoms_within_3.5_Å_xyz": "O 0.00 0.00 0.00; Zn -0.72 0.71 1.68; Sn 0.67 -1.82 0.35; Sn 0.03 0.16 -2.05; O -1.65 1.15 -1.65; O 2.47 -0.80 0.63; O 1.13 -1.62 -1.87; O 0.95 0.49 2.74; O -0.16 -1.96 2.23; O -1.17 2.54 1.08; O 1.82 1.01 -2.17; O -2.37 -0.25 1.91; O -0.64 -3.08 -0.51; Sn 2.43 1.30 1.62; Zn 3.04 -0.05 -1.09; O -1.42 -1.27 -2.75; O 1.25 3.06 -0.53"}, "cell's_gap_eV": {"r²SCAN": 1.11, "HSE06": 2.19, "DD-PBE0": 3.0, "HISS": 3.1, "HSE06, relaxed": 2.29}, "calculated_static_permittivity_in_the_correction": 14.4, "charges": [{"charge": "+2", "starting_structures": "29, of which 1 went to another place or bonding", "film's_change": {"furthest_move": "O by 1.35 Å", "move_over_0.5_Å": "7 O and 3 Zn", "bonds_broken": "2 Sn–O and 4 Zn–O", "bonds_made": "4 Zn–O"}, "atoms_within_3.5_Å_xyz": "O 1.47 0.00 0.31; Sn 0.52 -1.77 0.35; O -1.42 0.72 -1.22; Sn 0.12 0.17 -2.31; Zn -0.90 0.69 2.18; O 1.04 -1.56 -1.77; O -1.17 2.37 1.17; O -0.12 -1.91 2.25; O -2.37 -0.43 1.77; Sn 2.23 1.50 1.58; O -0.78 -2.97 -0.56; O 0.86 0.69 2.93; O 1.88 1.02 -2.33; Zn 3.03 0.14 -1.00; O 1.35 2.94 -0.44; O -1.35 -1.35 -2.91; Sn -2.48 2.42 -0.43", "formation_energy_eV": {"r²SCAN": 2.11, "HSE06": 2.35, "DD-PBE0": 3.09, "HISS": 3.48, "HSE06, relaxed": 2.48}, "of_which_the_images'_correction_in_r²SCAN_eV": 0.41}, {"charge": "+1", "starting_structures": "5, of which 5 gave electrons to the conduction band", "no_form": "r²SCAN found none here, and the hybrids weren't tried."}, {"charge": "0", "starting_structures": "35, of which 8 gave electrons to the conduction band", "trapped_electrons": {"of_the_highest_filled_level": "Sn with 4 O has 21% (and gains 0.83 e), Sn with 5 O has 7% (and gains 0.30 e)", "closest_of_those_metals": "Sn–Sn at 2.89 Å, against 3.18 in the perfect film"}, "film's_change": {"furthest_move": "O by 1.37 Å", "move_over_0.5_Å": "9 O, 3 Zn and 1 Sn", "bonds_broken": "3 Sn–O and 5 Zn–O", "bonds_made": "2 Sn–O and 4 Zn–O"}, "atoms_within_3.5_Å_xyz": "Sn 0.29 -1.59 0.38; O 1.77 0.02 0.53; Sn 0.13 -0.09 -2.08; O -1.50 0.88 -1.39; Zn -0.86 0.71 2.19; O -1.21 2.36 1.17; O -0.17 -1.88 2.34; O -2.37 -0.40 1.82; O 1.85 0.95 -2.23; Zn 3.10 0.26 -0.86; Sn 2.35 1.51 1.71; O 1.19 -1.74 -2.56; O 0.86 0.82 3.11; O -0.61 -3.24 -0.61; O 1.34 3.04 -0.49; O -1.50 -1.40 -2.79", "trapped_electrons'_Kohn–Sham_level_eV": {"r²SCAN": -0.38, "HSE06": -0.93, "DD-PBE0": -1.66, "HISS": -1.46, "HSE06, relaxed": -1.15}, "formation_energy_eV": {"r²SCAN": 2.74, "HSE06": 2.6, "DD-PBE0": 2.65, "HISS": 3.08, "HSE06, relaxed": 2.59}}], "level_(+2/0)_from_the_conduction_edge_eV": {"r²SCAN": 0.31, "HSE06": 0.13, "DD-PBE0": -0.22, "HISS": -0.2, "HSE06, relaxed": 0.06}, "stable_charge_at_the_conduction_edge,_before_any_hop": {"r²SCAN": "+2", "HSE06": "+2", "DD-PBE0": "0", "HISS": "0", "HSE06, relaxed": "+2"}, "those_methods_agree_on_it": false, "notes": ["At charge +2, the film doesn't go back once the defect is undone, but in r²SCAN stays 0.14 eV over where it began.", "At charge 0, r²SCAN's search found a way under 0.2 eV high on which it gives electrons to the conduction band.", "At charge 0, the film doesn't go back once the defect is undone, but in r²SCAN stays 0.14 eV over where it began."], "note_on_the_runs": "A run of rough relaxations has up to four, with the time of all and the steps of the longest.", "run_times": ["rough r²SCAN relaxations of a search, in our DFT code, 38 runs (151 to 152 atoms): 56 to 2,278 s each on 4 vCPUs (AMD EPYC, Intel Xeon).", "relaxations with a learned potential, and not DFT, 2 runs (151 atoms): 4 to 5 s each on one shared H100.", "r²SCAN relaxation and single point, in our DFT code, 5 runs (151 to 152 atoms): 137 to 306 s each on 8 vCPUs (AMD EPYC, Intel Xeon).", "single points in HSE06, DD-PBE0, HISS, with the search for lower states, in our DFT code, 3 runs (151 to 152 atoms): 537 to 1,539 s each on 16 vCPUs (AMD EPYC, Intel Xeon).", "HSE06 relaxation and single point, in our DFT code, 3 runs (151 to 152 atoms): 331 to 419 s each on 16 vCPUs (AMD EPYC).", "the molecule O₂ in each method, in our DFT code (2 atoms): 289 s on 8 vCPUs (AMD EPYC 9755).", "r²SCAN force constants by finite differences, in our DFT code (152 atoms): 361 s on 8 vCPUs (Intel Xeon).", "single points in r²SCAN, HSE06, DD-PBE0, HISS, with the search for lower states, in our DFT code (152 atoms): 1,984 s on 32 vCPUs (AMD EPYC).", "single points in HSE06, with the search for lower states, in our DFT code (152 atoms): 37 s on one H100."]}